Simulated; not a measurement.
{"film": "amorphous Ga–Zn oxide (Ga:Zn = 2:1)", "defect": "one added O", "series": "Added O atoms in amorphous Ga–Zn oxide (Ga:Zn = 2:1), from site to site", "method": "Plane-wave PAW DFT in our DFT code, at the one k-point (¼, ¼, ¼) and at the film's own fixed lattice. r²SCAN found the structures, with the middle of a smooth cutoff at 330 eV in the searches and then at 540 eV. HSE06, DD-PBE0 and HISS are single points at those structures, at 510 eV. DD-PBE0 has 1/ε∞ = 0.313 of exact exchange, by the film's calculated ε∞, and HISS is a double range-separated hybrid. An even number of electrons was relaxed without spin, and then tested for a lower magnetic state in r²SCAN, but in the hybrids only at a peroxide's saddles with a narrow gap. \"HSE06, relaxed\" is no single point, but has each structure converged again in HSE06. At each charge DFT relaxed starting structures about the site. Where a first round of those gave a form of the wanted sort, with an even number of electrons, a learned potential proposed more. The lowest form of that sort was taken, which needn't be the lowest in the cell. Where hops were searched, it then settled, step by step, into any lower minimum that it reaches with its charge kept, either over less than 0.2 eV or, if that minimum is no hop away, by a way no higher than its lowest hop. The film wasn't annealed about it. At −2 the added O is an oxide ion like the rest, and is taken to be the one that is left over when all O are matched to the perfect film's sites by the least movement. At 0 two O are bonded, as a peroxide. The first starts lay within about 3.5 Å of the chosen O, and were followed wherever they relaxed to. The charge −1, which has one hole within 4.2 Å of the added O, was searched from their forms. A single hole counts as trapped if two atoms have at least 0.45 of its spin in r²SCAN, by Hirshfeld's moments. r²SCAN tends to spread a hole, and to distort the film too little about it. It may find none where a hybrid would, and the hybrids' single points may bind one too weakly. That, or a missed form, would make the correlation energy U too low. So a hole was also relaxed in HSE06 directly, with the metals pushed back from one O near the defect, and the spin set there. It began from r²SCAN's lowest minimum, or from the form with no hole, and r²SCAN's starts may include its result. In \"HSE06, relaxed\", levels and comparisons between sites take the lower of the two forms, unless that hole went over 4.2 Å away. Where it's over 0.1 eV the lower, those comparisons leave out the other methods' values that involve this charge, as a film's means always do. They leave out those values in every method where HSE06's hole didn't stay at the defect, and r²SCAN's lies over 0.2 eV above one that spread or went elsewhere. A formation energy has the Fermi level at the same method's conduction edge, counts O from ½O₂ at rest, and has Kumagai and Oba's correction for a charge's images. A level (q/q′) is the Fermi level at which those charges' lowest forms tie. Unless they say otherwise, levels are counted from the same method's conduction edge in the perfect cell, with its atoms at rest, so a positive one is in the band. The valence edge is that cell's highest filled level, and a level under it means that the holes would rather be in the band. Two charges' forms may lie at different places, and what is calculated from both then includes the energy of that move. The edges are from a 2×2×2 mesh through Γ. Electrons that spread over more than a quarter of the atoms are the band's, and give no value. Atoms' charges and spins, lengths and harmonic wavenumbers are r²SCAN's, the last with all but the defect's own atoms held. A free energy adds the ideal gases, those atoms' modes and an O₂'s spin states, less the chosen O's three modes for each O of the film that those atoms include or replace, and no other change in the film's vibrations or edges. To see whether the glass itself had relaxed, each of r²SCAN's forms was undone and relaxed, which can miss a gain. A form one hop away wasn't, and may include one. It's the end of a hop that was recorded, and others may end lower. In, Ga and Zn count as bonded to O, F or N within 2.65, 2.35 and 2.5 Å, and to Cl within 0.35 more. Two anions are bonded within 2.1 Å, or 2.3 with Cl. A metal's count of O leaves out an added O₂. Its bond to O is broken or made if it passes that length by 0.15 Å on both sides. Coordinates are in Å from the middle of the defect's anions, or from the O that has most of a lone hole, as are a form's distances to the chosen site and to other forms. The film's change leaves out any atom that is added or taken out, with its bonds.", "film's_making": "The film is modelled by 8 cubic, periodic and stoichiometric cells of 168 atoms, with no surface and no hydrogen of their own. A learned potential cooled each from a melt, at 10 K/ps from 1,900 to 700 K, at no pressure. r²SCAN relaxed the cells to zero pressure, though a cube keeps a shear stress of about 1 GPa, and aged them: it put a vacancy (neutral, and +2) or a proton at each O, or a hydride beside each metal atom, relaxed, undid that and relaxed again, and kept any form that was over 0.04 eV lower with no O–O or metal–metal bond. A wider search can still find lower ones. A sputtered or ALD film isn't made so, and its structure may differ.", "known_errors": "At 30 sites of ten such defects in three compositions, r²SCAN's search was repeated with up to twice the starts and other random shakes. Of their 55 forms, 51 kept their energy within 0.05 eV. The other four differed by 0.3 to 0.5 eV (20 to 35% of r²SCAN's mean gap), two each way, so a search can miss a lower form. In cells four times as large, relaxed again in r²SCAN at the lower cutoff and with no new search, 55 formation energies moved by 0.13 eV, and 39 levels by 0.12 (root mean squares; both about 9% of that gap). Those of charged added O, of two holes and of two trapped electrons moved by up to 0.5. At the same structures, 16 r²SCAN levels differed in VASP by 0.04 eV, and 47 formation energies by 0.08 (root mean squares; 3 and 6% of that gap). From each method's conduction edge, 27 two-electron levels of added O, and of N, F or Cl in an O's place, lay on average 0.60 eV higher in r²SCAN than in the RPA with G₀W₀'s edge, and 0.42 higher in HSE06 (20 and 14% of G₀W₀'s gap). DD-PBE0's and HISS's differed from the RPA's by 2 and 4% of it (root mean squares).", "lab_check": "No energy or level of this defect in an amorphous film was compared with a measurement, so those and their trends with composition are unchecked. We found no sound measured energy of a peroxide of In, Ga or Zn. In crystals, the enthalpies of making Li₂O₂, SrO₂ and BaO₂ from their metals' oxides and O₂ were compared with measured ones, at 298 K and with r²SCAN's harmonic modes. HSE06's were too high by 0.29 eV for each added O (a root mean square; 49% of their size), which misses our bar of 0.2 eV, DD-PBE0's by 49%, HISS's by 41% and r²SCAN's by 27%. HSE06's changes between metals were off by 17% of the measured changes, within our bar of 50%. HSE06's gap of amorphous InGaZnO₄ is 21% under measured ones, and DD-PBE0's and HISS's are 8 to 9% over.", "cell": {"atoms": "Ga48 Zn24 O96", "side_Å": 12.83, "film's_density_g/cm³": 5.08}, "site": "cell 1, site 114, an O that was chosen at random, apart from its cell's others", "cell's_gap_eV": {"r²SCAN": 2.09, "HSE06": 3.31, "DD-PBE0": 4.66, "HISS": 4.27, "HSE06, relaxed": 3.34}, "calculated_static_permittivity_in_the_correction": 10.4, "charges": [{"charge": "0", "starting_structures": "48", "it_is": "a peroxide ion", "bonds": ["O–O at 1.486 Å"], "its_anions": [{"atom": "O", "its_metals_(and_how_many_O_each_has)": "Ga at 2.04 Å (5 O), Ga at 2.21 Å (5 O)", "Bader_charge_e": -0.73}, {"atom": "O", "its_metals_(and_how_many_O_each_has)": "Zn at 1.94 Å (4 O), Ga at 2.03 Å (5 O)", "Bader_charge_e": -0.71}], "from_the_chosen_site_Å": 2.59, "film's_change": {"furthest_move": "Ga by 0.92 Å", "move_over_0.5_Å": "1 Ga and 2 O", "bonds_broken": "1 Ga–O", "bonds_made": "1 Ga–O"}, "atoms_within_3.5_Å_xyz": "O 0.34 0.62 -0.23; O -0.34 -0.62 0.23; Zn -1.41 0.12 1.67; Ga -0.18 -1.58 -1.56; Ga 1.14 1.71 1.31; Ga 2.37 0.07 -0.90; O 1.62 -1.63 -1.17; O -1.53 -0.57 -2.30; O 2.64 0.66 0.81; O 0.11 0.97 2.73; O -2.29 1.67 0.83; O 0.85 3.15 0.21; O -1.53 -2.78 -0.91; O 2.09 1.29 -2.26; Zn 0.93 2.74 -1.71", "its_own_atoms'_wavenumbers_cm⁻¹": [883, 551, 382, 318, 288, 214], "highest_filled_Kohn–Sham_level,_where_it's_over_the_valence_edge_and_lies_at_the_defect,_from_the_conduction_edge_eV": {"r²SCAN": -1.49, "HSE06": -2.76, "DD-PBE0": -4.15, "HISS": -3.84, "HSE06, relaxed": -2.62}, "formation_energy_eV": {"r²SCAN": 0.97, "HSE06": 1.22, "DD-PBE0": 1.27, "HISS": 1.32, "HSE06, relaxed": 1.21}, "to_add_for_a_free_energy_eV": {"against": "0.2 bar of O₂"}}, {"charge": "−1", "starting_structures": "9", "its_anions": [{"atom": "O", "its_metals_(and_how_many_O_each_has)": "Ga at 1.82 Å (4 O), Ga at 1.95 Å (5 O), Zn at 1.95 Å (4 O)", "Bader_charge_e": -1.33}], "atoms_with_at_least_0.1_of_the_hole's_spin": [{"atom": "O", "its_metals_(and_how_many_O_each_has)": "Ga at 1.99 Å (5 O), Ga at 2.01 Å (5 O), Ga at 2.13 Å (5 O)", "Bader_charge_e": -0.93, "spin": 0.61, "is_the_defect's_own_atom": false}, {"atom": "O", "its_metals_(and_how_many_O_each_has)": "Ga at 1.89 Å (5 O), Ga at 1.94 Å (5 O), Zn at 2.04 Å (5 O)", "Bader_charge_e": -1.17, "spin": 0.27, "from_the_first_Å": 2.3, "is_the_defect's_own_atom": false}], "from_the_chosen_site_Å": 3.04, "film's_change": {"furthest_move": "O by 1.28 Å", "move_over_0.5_Å": "2 O", "bonds_broken": "1 Ga–O and 1 Zn–O", "bonds_made": "1 Ga–O and 1 Zn–O"}, "atoms_within_3.5_Å_xyz": "O 0.00 0.00 0.00; Ga 0.85 0.78 -1.41; Ga -0.14 -1.95 -0.09; Zn -0.38 1.53 1.15; O -1.01 -1.76 -1.74; O 1.64 -2.19 0.27; O -0.98 -2.12 1.60; O -2.09 0.94 1.83; O -0.38 0.99 -2.77; O 1.50 2.42 -1.07; O 2.51 0.01 -1.73; Ga -1.72 -0.26 -2.56; Zn 1.75 -1.48 2.11; Ga -2.23 -0.84 2.10; O -2.83 0.63 -1.32; O -1.21 3.06 0.15; O 0.77 -0.11 3.22; O 1.19 2.47 1.96; Ga 2.95 -1.55 -0.84", "formation_energy_eV": {"r²SCAN": -0.43, "HSE06": -0.26, "DD-PBE0": -0.8, "HISS": -0.58, "HSE06, relaxed": -0.29}, "of_which_the_images'_correction_in_r²SCAN_eV": 0.14, "the_hole_as_it_relaxed_in_HSE06_directly,_with_that_method's_lengths_and_spins": {"its_anions": [{"atom": "O", "its_metals_(and_how_many_O_each_has)": "Ga at 1.81 Å (4 O), Ga at 1.93 Å (5 O), Zn at 1.95 Å (4 O)"}], "atoms_with_at_least_0.1_of_the_hole's_spin": [{"atom": "O", "its_metals_(and_how_many_O_each_has)": "Ga at 2.01 Å (5 O), Ga at 2.04 Å (5 O), Ga at 2.16 Å (5 O)", "spin": 0.71, "is_the_defect's_own_atom": false}, {"atom": "O", "its_metals_(and_how_many_O_each_has)": "Ga at 1.88 Å (5 O), Ga at 1.92 Å (5 O), Zn at 2.04 Å (5 O)", "spin": 0.24, "from_the_first_Å": 2.27, "is_the_defect's_own_atom": false}], "from_the_chosen_site_Å": 3.03, "from_the_other_charges'_forms_Å": {"0": 2.0, "−2": 0.1}, "film's_change": {"furthest_move": "O by 1.26 Å", "move_over_0.5_Å": "2 O", "bonds_broken": "1 Ga–O and 1 Zn–O", "bonds_made": "1 Ga–O and 1 Zn–O"}, "formation_energy_eV": {"HSE06, relaxed": -0.29}}}, {"charge": "−2", "starting_structures": "39", "it_is": "an oxide ion", "its_anions": [{"atom": "O", "its_metals_(and_how_many_O_each_has)": "Ga at 1.81 Å (4 O), Zn at 1.95 Å (4 O), Ga at 2.06 Å (5 O)", "Bader_charge_e": -1.32}], "from_the_chosen_site_Å": 3.08, "film's_change": {"furthest_move": "O by 1.26 Å", "move_over_0.5_Å": "2 O", "bonds_broken": "1 Ga–O and 1 Zn–O", "bonds_made": "1 Ga–O and 1 Zn–O"}, "atoms_within_3.5_Å_xyz": "O 0.00 0.00 0.00; Ga 0.83 0.77 -1.42; Zn -0.38 1.56 1.10; Ga -0.15 -2.05 -0.15; O -1.00 -1.71 -1.80; O 1.65 -2.16 0.25; O -0.93 -2.05 1.64; O -2.09 0.99 1.81; O -0.39 1.04 -2.78; Zn 1.69 -1.42 2.07; O 2.50 0.03 -1.76; O 1.52 2.42 -1.10; Ga -1.73 -0.23 -2.58; Ga -2.20 -0.79 2.07; O -2.83 0.69 -1.34; O 0.77 -0.05 3.23; O -1.21 3.11 0.12; O 1.18 2.51 1.94; Ga 2.95 -1.53 -0.86", "its_own_atoms'_wavenumbers_cm⁻¹": [618, 513, 260], "formation_energy_eV": {"r²SCAN": -1.99, "HSE06": -2.24, "DD-PBE0": -3.35, "HISS": -3.0, "HSE06, relaxed": -2.28}, "of_which_the_images'_correction_in_r²SCAN_eV": 0.52, "to_add_for_a_free_energy_eV": {"against": "0.2 bar of O₂", "100 °C": 0.39}}], "between_the_charges'_forms_in_r²SCAN_Å": {"0 and −1": 2.0, "0 and −2": 2.0, "−1 and −2": 0.1}, "levels_from_the_conduction_edge_eV": {"(0/−2)": {"r²SCAN": -1.48, "HSE06": -1.73, "DD-PBE0": -2.31, "HISS": -2.16, "HSE06, relaxed": -1.75}, "(0/−1)": {"r²SCAN": -1.4, "HSE06": -1.48, "DD-PBE0": -2.07, "HISS": -1.9, "HSE06, relaxed": -1.5}, "(−1/−2)": {"r²SCAN": -1.56, "HSE06": -1.98, "DD-PBE0": -2.55, "HISS": -2.42, "HSE06, relaxed": -1.99}}, "those_levels_over_the_valence_edge_eV": {"(0/−2)": {"r²SCAN": 0.61, "HSE06": 1.58, "DD-PBE0": 2.35, "HISS": 2.11, "HSE06, relaxed": 1.6}, "(0/−1)": {"r²SCAN": 0.69, "HSE06": 1.83, "DD-PBE0": 2.59, "HISS": 2.37, "HSE06, relaxed": 1.84}, "(−1/−2)": {"r²SCAN": 0.53, "HSE06": 1.32, "DD-PBE0": 2.11, "HISS": 1.84, "HSE06, relaxed": 1.35}}, "correlation_energy_U,_the_second_electron's_level_less_the_first's_eV": {"r²SCAN": -0.17, "HSE06": -0.51, "DD-PBE0": -0.48, "HISS": -0.53, "HSE06, relaxed": -0.49}, "stablest_of_these_charges_at_the_conduction_edge,_before_any_hop": {"r²SCAN": "−2", "HSE06": "−2", "DD-PBE0": "−2", "HISS": "−2", "HSE06, relaxed": "−2"}, "those_methods_agree_on_it": true, "note_on_the_runs": "A run of rough relaxations has up to four, with the time of all and the steps of the longest.", "run_times": ["rough r²SCAN relaxations of a search, in our DFT code, 36 runs (168 to 169 atoms): 105 to 2,471 s each on 4 vCPUs (AMD EPYC, Intel Xeon).", "relaxations with a learned potential, and not DFT, 2 runs (169 atoms): 3 to 4 s each on one shared H100.", "r²SCAN relaxation and single point, in our DFT code, 3 runs (169 atoms): 182 to 368 s each on 8 vCPUs (AMD EPYC, Intel Xeon).", "single points in HSE06, DD-PBE0, HISS, with the search for lower states, in our DFT code, 3 runs (169 atoms): 36 to 86 s each on one H100.", "HSE06 relaxation and single point, in our DFT code, 4 runs (169 atoms): 20 to 42 s each on one H100.", "r²SCAN force constants by finite differences, in our DFT code, 3 runs (168 to 169 atoms): 260 to 432 s each on 8 vCPUs (AMD EPYC, Intel Xeon).", "the molecule O₂ in each method, in our DFT code (2 atoms): 43 s on one H200.", "rough r²SCAN relaxations of a search, in our DFT code (168 atoms): 7 s on one H200.", "r²SCAN relaxation and single point, in our DFT code (168 atoms): 11 s on one H200.", "single points in HSE06, DD-PBE0, HISS, with the search for lower states, in our DFT code (168 atoms): 36 s on one H200.", "HSE06 relaxation and single point, in our DFT code (168 atoms): 18 s on one H200.", "single points in r²SCAN, HSE06, DD-PBE0, HISS, with the search for lower states, in our DFT code (168 atoms): 130 s on one H200.", "single points in HSE06, with the search for lower states, in our DFT code (168 atoms): 34 s on one H200."]}